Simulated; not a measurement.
{"title": "AlCH₃(g) → AlCH₃*, on GaN(0001)-2×2 with Ga adatoms", "sort": "adsorption of a growth species", "process": "epitaxy on GaN from the vapour, or its doping, pretreatment or contamination", "equation": "AlCH₃(g) → AlCH₃*", "surface": "GaN(0001)-2×2 with Ga adatoms: the face that ends in Ga, with one adatom over a second-layer atom (the T4 site) and one rest atom in each 2×2 unit. It is clean. In the equation, * marks a group on the surface.", "molecules": ["monomethylaluminium"], "series": [{"series": "adsorption of a growth species, as the reaction changes (crystal: GaN; face: (0001)-2×2 with metal adatoms; cover: none)", "what_changes": "the reaction", "here": "AlCH₃(g) → AlCH₃*"}, {"series": "adsorption of a growth species, as the crystal changes (reaction: AlCH₃(g) → AlCH₃*; face: (0001)-2×2 with metal adatoms; cover: none)", "what_changes": "the crystal", "here": "GaN"}, {"series": "adsorption of a growth species, as the face changes (reaction: AlCH₃(g) → AlCH₃*; crystal: GaN; cover: none)", "what_changes": "the face", "here": "(0001)-2×2 with metal adatoms"}], "method": {"slab": "The slab has 8 atomic layers, and was built at the bulk's r²SCAN+rVV10 lattice constants. Its lowest two layers are held, as is the underside's ending of H on three dangling bonds in four and BF₃ on the fourth. The top's reconstruction and cover were chosen, and weren't tested against others. For this record DFT relaxed all but the 45 held atoms of the slab's 120 (Ga₅₁B₃N₄₈H₉F₉), in a periodic cell of 11.01 by 11.01 Å at 120° (1.05 nm²) that is 27.5 Å high.", "dft": "Plane-wave PAW DFT in our DFT code, with a cutoff of 570 eV (around which the plane waves fade out), a 2×2 mesh of k-points shifted from Γ by 0.5 and 0.5 of a step, Gaussian smearing of 0.02 eV and a dipole correction. Each gas is one molecule in a box, at the same cutoff. Structures were converged on r²SCAN+rVV10's own forces, to 0.03 eV/Å unless a doubt says otherwise, by our optimiser, in which a learned potential only chooses the next point. Each energy is then a single point with a search for lower electronic states, magnetic ones included. The values in HSE06-D3(BJ), rev-vdW-DF2, RPBE and ωB97M-V are such single points on r²SCAN+rVV10's structures, and not those methods' own minima or saddles. RPBE has no dispersion term, so can put a state that dispersion binds, as it does a large adsorbed molecule, far too high.", "search": "Where a state's sites or forms were searched, that was done with the potential PET-MAD (PET-MAD-S 1.6, learned from r²SCAN without spin), with D3(BJ) added. DFT relaxed the lowest few, and its lowest is given, passing over any that were seen to have split or swapped atoms. A lower form may exist."}, "known_errors": ["This sort of step hasn't been checked against measurements. Where 17 of our saddles' energies from the gas were set against experiments, mostly for small molecules on silicon and metals, r²SCAN+rVV10 was off by 0.38 eV on average (70% of their mean size), and too low in 16. On the same structures the error was 0.30 eV (55%) in rev-vdW-DF2, 0.28 eV (51%) in RPBE.", "On our structures, mostly of non-metals, VASP's single points repeated 133 of r²SCAN+rVV10's barriers to 0.008 eV on average (1% of their mean size), and 159 reaction energies to 0.012 eV (1%). A finer k-mesh moved such values by under 0.01 eV on average (under 1%), and by 0.17 eV at most.", "Energies are electronic ones, extrapolated to no smearing, with no zero-point, thermal or entropy terms and no spin–orbit coupling. They hold for this slab and coverage, and the slab's size wasn't varied for this case."], "values": [{"quantity": "adsorption energy", "definition": "The energy with the molecule in the lowest place that was found, less that of the surface and the molecule apart, so it's negative where it binds. No path from the gas was calculated.", "eV": {"r²SCAN+rVV10": -3.15, "HSE06-D3(BJ)": -3.17, "rev-vdW-DF2": -2.73, "RPBE": -2.34}, "agreement": "The slab's 3 methods with dispersion agree on the sign, and span 0.44 eV, or 14% of r²SCAN+rVV10's value. RPBE, without dispersion, has the same sign as r²SCAN+rVV10."}], "states": {"about": "All of these are r²SCAN+rVV10's, unless a key names another method. An atom's number is its place in the cell, and a bonded neighbour is any atom within about 1.3 times the sum of the covalent radii, which at a saddle can be a mere contact. A slab's gap and edges are those of the whole thin slab at its k-points, surface states and underside included, so they aren't the material's own. Those points omit Γ, so they can overstate even the slab's gap, and serve only to compare states. Where a molecule has no bound empty level, its LUMO is a state of its box. The dipole is the whole cell's, and is positive where its positive end is on top.", "each": [{"state": "the surface", "formula": "Ga₅₁B₃N₄₈H₉F₉", "forms_relaxed_by_dft": 1, "gap_eV": {"r²SCAN+rVV10": 1.21, "HSE06-D3(BJ)": 1.7}, "band_edges_from_the_vacuum_eV": {"r²SCAN+rVV10": {"highest_filled": -4.92, "lowest_empty": -3.71}, "HSE06-D3(BJ)": {"highest_filled": -5.02, "lowest_empty": -3.32}}, "dipole_e_Å": 1.11}, {"state": "AlCH₃ in the gas", "formula": "AlCH₃", "bonded_neighbours_Å": {"Al1": "C2 1.98", "C2": "H4 1.10, H3 1.10, H5 1.10, Al1 1.98"}, "bader_charges_e": {"Al1": 0.81, "C2": -0.78}, "homo_lumo_gap_eV": {"r²SCAN+rVV10": 2.89, "HSE06-D3(BJ)": 3.46}}, {"state": "AlCH₃ on the surface", "formula": "AlGa₅₁B₃CH₁₂N₄₈F₉", "forms_relaxed_by_dft": 6, "bonded_neighbours_Å": {"Al121": "C122 1.96, Ga8 2.48, Ga119 2.55, Ga4 3.03, Ga6 3.05", "C122": "H123 1.09, H125 1.09, H124 1.09, Al121 1.96"}, "bader_charges_e": {"Al121": 1.75, "C122": -0.75}, "gap_eV": {"r²SCAN+rVV10": 1.11, "HSE06-D3(BJ)": 1.57}, "band_edges_from_the_vacuum_eV": {"r²SCAN+rVV10": {"highest_filled": -4.69, "lowest_empty": -3.58}, "HSE06-D3(BJ)": {"highest_filled": -4.8, "lowest_empty": -3.23}}, "dipole_e_Å": 1.25, "positions_Å": "Ga4 6.43 1.64 16.46; Ga6 3.71 3.21 16.46; Ga8 6.41 4.74 16.54; Ga119 4.51 1.46 18.20; Al121 5.78 3.63 18.66; C122 5.83 3.76 20.62; H123 6.09 2.81 21.10; H124 6.57 4.50 20.91; H125 4.86 4.07 21.01"}]}, "run_times": ["relaxations with the learned potential PET-MAD and D3(BJ) (125 atoms): 77 s on 8 vCPUs (Intel Xeon).", "r²SCAN+rVV10 relaxation in our DFT code, with the learned potential PET-MAD choosing the steps, 7 runs (120 to 125 atoms): 98 to 728 s each on 16 vCPUs (AMD EPYC, Intel Xeon).", "r²SCAN+rVV10 single point in our DFT code, with a search for lower electronic states, 7 runs (120 to 125 atoms): 244 to 2,003 s each on 16 vCPUs (AMD EPYC, Intel Xeon).", "rev-vdW-DF2 single point in our DFT code, with a search for lower electronic states, 2 runs (120 to 125 atoms): 195 to 382 s each on 16 vCPUs (AMD EPYC, AMD EPYC 9755).", "RPBE single point in our DFT code, with a search for lower electronic states, 2 runs (120 to 125 atoms): 199 to 288 s each on 16 vCPUs (AMD EPYC, Intel Xeon).", "HSE06-D3(BJ) single point in our DFT code, with a search for lower electronic states (120 atoms): 34 s on one H200.", "ωB97M-V single point in our DFT code, with a search for lower electronic states (120 atoms): 62 s on one H200.", "r²SCAN+rVV10 relaxation of a molecule in our DFT code, with the learned potential PET-MAD choosing the steps (5 atoms): 22 s on 8 vCPUs (AMD EPYC).", "r²SCAN+rVV10 single point of a molecule in our DFT code, with a search for lower electronic states (5 atoms): 33 s on 8 vCPUs (AMD EPYC).", "rev-vdW-DF2 single point of a molecule in our DFT code, with a search for lower electronic states (5 atoms): 14 s on 8 vCPUs (AMD EPYC).", "RPBE single point of a molecule in our DFT code, with a search for lower electronic states (5 atoms): 26 s on 8 vCPUs (Intel Xeon).", "HSE06-D3(BJ) single point of a molecule in our DFT code, with a search for lower electronic states (5 atoms): 14 s on 8 vCPUs (AMD EPYC).", "ωB97M-V single point of a molecule in our DFT code, with a search for lower electronic states (5 atoms): 36 s on 8 vCPUs (AMD EPYC).", "HSE06-D3(BJ) single point in our DFT code, with a search for lower electronic states (125 atoms): 1,106 s on 16 vCPUs (Intel Xeon)."]}